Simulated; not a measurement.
{"formula": "TaNb5Mo6", "space_group": "Immm", "property": "plasma frequency and Fermi velocity", "method": {"name": "r²SCAN", "program": "The DFT code and BoltzTraP2 26.3.1", "known_error": "In our tests on 28 metals, its plasma frequencies missed the measured ones by 13% in the median and were mostly too high, most of all in the magnets Fe and FeSn, at 1.7 and 2.6 times the measured."}, "notes": ["BoltzTraP2 interpolated the bands from 3306 irreducible k-points. The sums over the Fermi surface are at 300 K, without spin–orbit coupling. The plasma frequency is Drude's, unscreened. All electrons are taken to have one mean free path λ, which isn't calculated. Correlations that make electrons heavier are left out."], "values": {"plasma_frequency_eV": 7.74, "rms_fermi_velocity_1e5_m_per_s": 8.28, "resistivity_times_mean_free_path_1e-16_ohm_m2": 7.12, "lowest_plasma_frequency_eV": 7.27, "highest_plasma_frequency_eV": 8.17, "resistivity_times_mean_free_path_along_best_axis_1e-16_ohm_m2": 6.42, "resistivity_times_mean_free_path_along_worst_axis_1e-16_ohm_m2": 8.06}, "structure": {"cell": {"a": 4.552, "b": 6.435, "c": 13.656}, "sites": [["Ta", "2a", 0, 0, 0], ["Nb", "2d", 0.5, 0, 0.5], ["Nb", "4i", 0, 0, 0.3332], ["Nb", "4j", 0.5, 0, 0.1659], ["Mo", "4h", 0, 0.2496, 0.5], ["Mo", "8l", 0, 0.2502, 0.1668]], "relaxed_in": "r²SCAN", "starting_structure": "a calculated one from the Alexandria database"}, "ground_state": {"method": "r²SCAN", "program": "dft", "energy_above_hull_meV_per_atom": 1, "magnetic_order": "none"}, "notes_on_the_results": {"notes": ["The plasma frequency is 8.17 eV along b, 7.74 along c and 7.27 along a, with a root mean square of 7.74. On their own k-mesh, these sums have 0.56 states per eV and atom at the Fermi level.", "The resistivity times λ is 6.42 × 10⁻¹⁶ Ω m² along b, 7.06 along c and 8.06 along a, with a harmonic mean of 7.12."]}, "run_times": {"this_property": ["r²SCAN single point with band energies, 12 runs (12 atoms, 240 k-points): from 14 s (bands at 188 k-points) to 37 s (bands at 1,102 k-points) on 16 vCPUs, summing to 5.1 min.", "BoltzTraP2, band interpolation and Boltzmann transport, 4 runs (12 atoms): from 11 s (12 bands, 77 irreducible k-points) to 28 s (14 bands, 1,178 irreducible k-points) on 4 vCPUs (AMD EPYC), summing to 73 s.", "BoltzTraP2, band interpolation and Boltzmann transport (12 atoms, 14 bands, 3,306 irreducible k-points): 96 s on 32 vCPUs (AMD EPYC).", "Together these used 2.3 vCPU-hours."]}}